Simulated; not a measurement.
{"formula": "C6H5IO", "space_group": "P2_1/c", "property": "refractive index and optical absorption", "method": {"name": "r²SCAN+rVV10 by independent particles, moved to HSE06's gap, without excitons, local fields, phonons or spin–orbit coupling", "program": "dft", "known_error": "In our tests on 54 crystals with direct gaps over 1.2 eV, it missed the refractive index measured below the gap by 3% on average, while Abbe numbers were about a quarter too high, and absorption near the edge was often only half the measured."}, "notes": ["Local fields would lower the index and the absorption most for light polarised perpendicular to its chains. If p, d or f levels of I form a band edge, spin–orbit coupling mixes them, which can brighten a weak or forbidden transition, though not one that parity forbids, and can shrink the spread between polarisations.", "The onsets share the error of HSE06's gap. In our tests on 150 semiconductors to which it gave 1 to 4 eV, HSE06 missed the measured gap by 0.3 eV on average, and was up to about 1 eV too narrow in ionic ones.", "The remaining notes are on the crystal's structure and ground state.", "The gap in r²SCAN+rVV10 is typically 20 to 30% too narrow, by our tests."], "structure": {"cell": {"a": 14.204, "b": 5.72, "c": 7.291, "beta": 100.33}, "sites": [["C", "4e", 0.1153, 0.1031, 0.365], ["C", "4e", 0.1172, 0.6143, 0.9515], ["C", "4e", 0.2005, 0.2163, 0.3517], ["C", "4e", 0.2042, 0.7208, 0.023], ["C", "4e", 0.2881, 0.1131, 0.4241], ["C", "4e", 0.2885, 0.6055, 1.0073], ["H", "4e", 0.0474, 0.1846, 0.3082], ["H", "4e", 0.0511, 0.7023, 0.9643], ["H", "4e", 0.2001, 0.1146, 0.7845], ["H", "4e", 0.2058, 0.6101, 0.5902], ["H", "4e", 0.3535, 0.2059, 0.4131], ["O", "4e", 0.4093, 0.5676, 0.3566], ["I", "4e", 0.4202, 0.7298, 0.6075]], "relaxed_in": "r²SCAN+rVV10", "starting_structure": "a measured one from the Crystallography Open Database"}, "values": {"refractive_index_at_long_wavelengths": 1.97, "electronic_permittivity": 3.9, "refractive_index_at_589_nm": 2.05, "refractive_index_at_589_nm_by_polarisation": {"along b": 1.99, "at 29° from a": 2.05, "at 39° from c": 2.1}, "birefringence_at_long_wavelengths": 0.085, "birefringence_at_589_nm": 0.105, "abbe_number": 17, "onset_of_direct_absorption_at_1_per_μm_eV": 3.87, "onset_above_band_gap_eV": 0.65, "onset_of_direct_absorption_at_10_per_μm_eV": 4.15, "direct_absorption_at_589_nm_per_μm": 0, "efficiency_of_an_ideal_solar_cell_0.5_μm_thick_by_direct_absorption_percent": 0.2}, "ground_state": {"method": "r²SCAN+rVV10", "program": "dft", "energy_above_hull_meV_per_atom": 383, "magnetic_order": "none"}, "notes_on_the_results": {"notes": ["Every transition is moved up by 0.91 eV, which makes the least direct gap 3.56 eV, as in HSE06. The band gap in HSE06 is 3.23 eV, and without phonons nothing is absorbed between the two.", "The transition across r²SCAN+rVV10's least direct gap, at Γ, is forbidden or nearly so: its Kane energy 2|p|²/m is under 0.01 eV. The first transition at that point whose mean Kane energy is 1 eV or more lies 0.92 eV higher.", "Direct absorption that is under 1 per μm, but can still matter in a thick piece, begins at the least direct gap of 3.56 eV.", "Some polarisation reaches 1 per μm at 3.85 eV, and at 4.19 eV all of them do, a spread of 0.35 eV. The first polarisation lies along b and the last nearly perpendicular to the bc plane, 90° apart.", "Up to 11 eV, the mean ε₂, smoothed by 0.1 eV, has peaks of 3.6 at 4.4 eV, 8.6 at 6.2 eV and 2.1 at 8.9 eV.", "The remaining notes are on the crystal's structure and ground state.", "Another structure of this formula, a measured one (COD 4508672) in space group P2_12_12_1, made of separate C₆H₅OI molecules, lies 172 meV per atom below the crystal."]}, "run_times": {"this_property": ["HSE06 single point with band energies (52 atoms, 18 k-points, bands at 7 k-points): 28 s on 32 vCPUs (AMD EPYC).", "r²SCAN+rVV10 single point with independent-particle optics (52 atoms, 32 k-points, 16-point k-mesh for the optics, 239 bands, k·p interpolation between the k-points): 44 s on 16 vCPUs (AMD EPYC).", "r²SCAN+rVV10 single point with independent-particle optics (52 atoms, 32 k-points, 1 k-point for the optics, 76 empty bands): 25 s on 16 vCPUs (AMD EPYC).", "Together these used 33 vCPU-minutes."]}}